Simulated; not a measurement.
{"formula": "Sc2CrZrS6", "space_group": "R3", "property": "relaxed structure and formation energy", "method": {"name": "r²SCAN", "program": "dft", "known_error": "On magnetic metals in our tests, it missed measured formation enthalpies by 0.08 eV per atom and volumes by 2% on average. Its competing phases and elements may have used any of our builds. Put on one zero, their energies agreed within 0.13 meV per atom in nine of ten, but about one magnetic run in fifty ended in another state."}, "notes": ["A learned potential took the relaxation's first steps, and DFT finished it. No distortion of lower symmetry was looked for, except any that an order of spins or orbitals brings, so the crystal may be unstable against one.", "The hull is built from a list of measured and predicted phases of these elements, in the same method. Most of those were relaxed by a learned potential and then loosely by DFT, which in a few left the potential's cell as it was.", "In our tests the cohesive energies of 22 transition metals missed by 0.4 eV per atom on average, and a compound carries its elements' errors in proportion.", "The states at the Fermi level are averaged over about 0.1 eV.", "A label such as Sc1 counts that element's sites, in the structure's order.", "Our list of phases has no other structure of this formula, so none was compared.", "Without a U, r²SCAN can turn an insulating sulfide or selenide with moments into a metal, as r²SCAN did GaV₄S₈ in our tests, though most such metals had no gap in HSE06 either.", "r²SCAN can give a metal moments that are too large, or that the real one lacks, and can choose the wrong order."], "caution": "Some of these results are doubtful; see the notes after them.", "values": {"formation_energy_eV_per_atom": -1.762, "energy_above_hull_meV_per_atom": 67, "cohesive_energy_eV_per_atom": 5.26, "band_gap_eV": 0.0, "states_at_fermi_level_per_eV_per_atom": 0.3, "unenhanced_sommerfeld_coefficient_mJ_per_K2_per_mol_of_atoms": 0.7, "density_g_per_cm3": 3.44, "volume_Å3_per_atom": 20.51, "magnetic_order": "ferromagnetic", "kind_of_order_is_decided_in_this_method": true, "net_moment_μB_per_formula_unit": 4.0, "dimensions_of_bonding": 3, "is_polar": true, "nearest_neighbours_Å": {"Cr–S": 2.49, "Zr–S": 2.54, "Sc–S": 2.55}, "neighbours": {"Sc1": "6 S (3 at 2.56 and 3 at 2.61 Å) [ScS₆ octahedron, angles 81 to 98°]", "Sc2": "6 S (3 at 2.55 and 3 at 2.61 Å) [ScS₆ octahedron, angles 83 to 100°]", "Cr": "6 S (3 at 2.49 and 3 at 2.52 Å) [CrS₆ octahedron, angles 84 to 96°]", "Zr": "6 S (3 at 2.54 and 3 at 2.60 Å) [ZrS₆ octahedron, angles 84 to 95°]", "S1": "1 Cr at 2.49 Å, 2 Sc at 2.56 and 2.61 Å and 1 Zr at 2.60 Å", "S2": "1 Cr at 2.52 Å, 1 Zr at 2.54 Å and 2 Sc at 2.55 and 2.61 Å"}, "shortest_distances_of_other_pairs_Å": {"Sc–Cr": 3.32, "Sc–Zr": 3.33}, "lowest_mixture_of_other_formulas": [{"formula": "Sc2S3", "space_group": "Fddd", "share_of_atoms": 0.467, "formation_energy_eV_per_atom": -2.197, "structure_is_from": "the Materials Project"}, {"formula": "Zr5S8", "space_group": "R-3m", "share_of_atoms": 0.26, "formation_energy_eV_per_atom": -1.854, "structure_is_by_analogy": true}, {"formula": "Cr3S4", "space_group": "C2/m", "share_of_atoms": 0.14, "formation_energy_eV_per_atom": -1.019, "structure_is_from": "the Materials Project"}, {"formula": "ScCr3S6", "space_group": "C2/m", "share_of_atoms": 0.133, "formation_energy_eV_per_atom": -1.339, "structure_is_from": "our own calculations"}], "energy_above_that_mixture_meV_per_atom": 67}, "structure": {"cell": {"a": 6.364, "c": 17.548}, "sites": [["Sc", "3a", 0, 0, 0], ["Sc", "3a", 0, 0, 0.5002], ["Cr", "3a", 0, 0, 0.1893], ["Zr", "3a", 0, 0, 0.6899], ["S", "9b", 0.0232, 0.3466, 0.262], ["S", "9b", 0.0304, 0.6748, 0.7651]], "relaxed_in": "r²SCAN", "before_relaxation": {"source": "a calculated one from the Alexandria database", "space_group": "R3", "cell": {"a": 6.365, "c": 17.592}, "sites": [["Sc", "3a", 0, 0, 0], ["Sc", "3a", 0, 0, 0.5002], ["Cr", "3a", 0, 0, 0.1878], ["Zr", "3a", 0, 0, 0.6886], ["S", "9b", 0.0219, 0.3432, 0.2611], ["S", "9b", 0.031, 0.6753, 0.7651]]}}, "notes_on_the_results": {"notes": ["Through its 6 S, Sc1 shares a face with 1 Cr, edges with 3 Zr, and corners with 6 Sc (Sc–S–Sc 131°) and 3 Cr. Through its 6 S, Sc2 shares a face with 1 Zr, edges with 3 Cr, and corners with 6 Sc (Sc–S–Sc 131°) and 3 Zr. Through its 6 S, Cr shares a face with 1 Sc, edges with 3 Sc, and corners with 3 Sc and 6 Zr. Through its 6 S, Zr shares a face with 1 Sc, edges with 3 Sc, and corners with 3 Sc and 6 Cr.", "The formation energy is relative to hcp Sc (ferromagnetic in r²SCAN, unlike the real metal; the moments lower that metal by about 40 meV per Sc atom), antiferromagnetic bcc Cr, ω-Zr (lower in r²SCAN than its usual form) and orthorhombic S₈.", "The Cr ions lie on a symmetry axis and, by a rough count from the net moment, may have their d level partly filled. Uniform strains that split it led to no clearly lower state, but no run started from a Jahn–Teller distortion that alternates from ion to ion. So r²SCAN could have missed a gap that needs such a distortion, or an order of the orbitals or charges.", "It has no gap, as the valence and conduction bands overlap, by at least 0.49 eV."]}, "run_times": {"relaxation_and_ground_state": ["The learned potential PET-OMat, first guess at the structure, which DFT may not use (10 atoms): 7 s on 4 vCPUs (Intel Xeon).", "r²SCAN single point, 2 runs (10 atoms, spin-polarised): 16 s (4×4×4 k-mesh) and 16 s (98 k-points, light settings) on 4 vCPUs (AMD EPYC).", "r²SCAN single point, 11 runs (spin-polarised): from 9 s (10 atoms, 6×6×6 k-mesh, light settings) to 2.6 min (40 atoms, 128 k-points, light settings) on 16 vCPUs, summing to 7.0 min.", "r²SCAN relaxation, 3 runs (spin-polarised): from 21 s (10 atoms, 6×6×6 k-mesh, 6 steps) to 2.1 min (20 atoms, 108 k-points, 10 steps) on 16 vCPUs (AMD EPYC), summing to 3.4 min.", "r²SCAN single point with band energies, 4 runs (10 atoms, 448 k-points, spin-polarised): from 13 s (bands at 13 k-points) to 48 s (bands at 246 k-points) on 16 vCPUs (AMD EPYC), summing to 98 s.", "Together these used 3.2 vCPU-hours."]}}